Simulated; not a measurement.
{"formula": "MoP3O9", "space_group": "Cc", "property": "Bader charges", "method": {"name": "r²SCAN+U (U = 2.7 eV on Mo), with Bader's analysis of the density", "program": "our DFT code", "known_error": "In our tests on over 100 crystals, our DFT code's and VASP's mean charges of an element differed by 0.01 e in the median, and by about 0.3 e at most, in perchlorates, where our DFT code's match a calculation with all the electrons."}, "notes": ["Sites are numbered by element in the order of the structure's list, and are given only where an element's atoms differ by 0.05 e or more.", "A Bader charge is not an oxidation state: in a salt it's usually smaller, and in an alloy it also counts how the atoms share the space.", "Our own script averages the atoms' charges, and gives any maximum of the density on a bond between two like atoms of a non-metal or metalloid to those atoms.", "The remaining notes are on the crystal's structure and ground state.", "A crystal with this formula and space group has been made, but this one began from another, predicted structure, and needn't have the same arrangement of atoms.", "The gap in r²SCAN+U may be too narrow, but a U on Mo or W can also open a gap in a crystal that is really a metal.", "r²SCAN+U can choose the wrong magnetic order, or give one to a crystal that really has none."], "caution": "The crystal's structure or ground state is in some doubt; see the notes after the results.", "values": {"mean_charges_e": {"Mo": 2.18, "P": 3.91, "O": -1.54}, "charges_of_unlike_sites_e": {"O1": -1.5, "O2": -1.51, "O3": -1.51, "O4": -1.61, "O5": -1.61, "O6": -1.61, "O7": -1.52, "O8": -1.52, "O9": -1.51}, "mean_basin_volumes_Å3": {"Mo": 12.8, "P": 2.8, "O": 16.4}}, "structure": {"cell": {"a": 13.559, "b": 6.617, "c": 9.655, "beta": 126.93}, "sites": [["Mo", "4a", 0, 0.2376, 0], ["P", "4a", 0.1431, 0.1031, 0.8269], ["P", "4a", 0.2429, 0.4339, 0.7327], ["P", "4a", 0.3554, 0.0854, 0.6717], ["O", "4a", 0.0369, 0.1184, 0.8343], ["O", "4a", 0.1284, 0.0379, 0.1958], ["O", "4a", 0.1551, 0.4207, 0.0955], ["O", "4a", 0.171, 0.3218, 0.7926], ["O", "4a", 0.2677, 0.0587, 0.0115], ["O", "4a", 0.2657, 0.2678, 0.6349], ["O", "4a", 0.3605, 0.4892, 0.3913], ["O", "4a", 0.3911, 0.0218, 0.3312], ["O", "4a", 0.4566, 0.158, 0.6659]], "relaxed_in": "r²SCAN+U (U = 2.7 eV on Mo)", "starting_structure": "a calculated one from the Alexandria database"}, "ground_state": {"method": "r²SCAN+U", "program": "our DFT code", "energy_above_hull_meV_per_atom": 7, "magnetic_order": "ferromagnetic", "kind_of_order_is_decided_in_this_method": false}, "notes_on_the_results": {"notes": ["The basins leave out 2% of the cell, where the density is under 0.001 electrons per bohr³.", "The remaining notes are on the crystal's structure and ground state.", "The crystal lies 7 meV per atom above another structure of this formula, a measured one (COD 1001602) in space group Cc too but with its atoms arranged differently.", "The magnetic order is undecided, since the lowest states are too close to rank with confidence.", "The gap depends on the order: in r²SCAN+U and on the same k-points, another state, with opposed spins and no net moment, has a gap that is 0.09 eV wider."]}, "run_times": {"this_property": ["Our DFT code, r²SCAN+U single point with Bader charges (26 atoms, 120 k-points, spin-polarised): 78 s on 16 vCPUs (Intel Xeon)."]}}